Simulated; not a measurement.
{"formula": "Y4NiPd3", "space_group": "Pm", "property": "orbital make-up of the electronic states", "method": {"name": "r²SCAN, with Löwdin's projections of the states", "program": "our DFT code", "known_error": "In our tests on 61 crystals, our DFT code and VASP agreed within 0.05 eV on a centre and 1 point on a share nine times in ten, but another choice of orbitals often changes a share by 10 to 60% of itself, and typically moves a centre by 0.1 eV, or by 0.3 for an early metal's d and 0.7 for a metal's p."}, "notes": ["Our DFT code projects the states on free atoms' orbitals, made orthogonal by Löwdin's method, and our own script averages over energy, so counts and shares are approximate.", "A shell's centre is the mean energy of the middle 80% of its filled states, over all its element's atoms, and its marks are the means around their 10% and 90% points. Its count includes its share of the bonds, so a formally empty shell has one too.", "Energies are from the Fermi level, and states are counted down to −12 eV, or −17 for Y 4d. A shell may have gaps between its marks, so its centre is a mean and needn't be a level. Weight in a distant band can pull a mark far out, and the centre too.", "Densities of states are of both spins, and are converged to about 5%, except beside narrow peaks and in dips. Those at the Fermi level are averaged over about 0.1 eV, so beside a steep edge they take in its tail.", "The rest of the states lies in shells that aren't named, such as most elements' outer s, or in no orbital, as between the atoms. Most metals' empty p shells aren't projected on, so their neighbours' counts and shares take in part of that weight.", "The d shell of Y is wide enough to take in part of the neighbours' states, so its weight in the filled states and at the Fermi level can be too high."], "values": {"filled_shells": {"Y 4d": {"electrons_per_atom": 2.0, "centre_eV": -2.14, "lower_mark_eV": -4.2, "upper_mark_eV": -0.3}, "Ni 3d": {"electrons_per_atom": 8.9, "centre_eV": -1.6, "lower_mark_eV": -2.4, "upper_mark_eV": -1.2}, "Pd 4d": {"electrons_per_atom": 9.3, "centre_eV": -3.51, "lower_mark_eV": -4.3, "upper_mark_eV": -2.4}}, "states_at_the_fermi_level_per_eV_per_atom": 0.68, "mean_states_per_eV_per_atom_in_ranges_from_the_fermi_level": {"−1.5 to 0 eV": 0.69, "−0.3 to 0 eV": 0.58, "0 to 0.3 eV": 0.67, "0 to 1.5 eV": 0.8}, "shares_at_the_fermi_level_percent": {"Y 4d": 64, "Pd 4d": 6, "Ni 3d": 6, "the rest": 25}, "states_at_the_fermi_level_per_eV_per_atom_of_its_element": {"Y 4d": 0.87, "Ni 3d": 0.3, "Pd 4d": 0.1}}, "structure": {"cell": {"a": 5.511, "b": 4.501, "c": 7.009, "beta": 90.49}, "sites": [["Y", "1a", 0, 0, 0], ["Y", "1a", 0.2241, 0, 0.5065], ["Y", "1b", 0.5058, 0.5, 0.1309], ["Y", "1b", 0.7191, 0.5, 0.6431], ["Ni", "1a", 0.5043, 0, 0.8578], ["Pd", "1a", 0.7116, 0, 0.3634], ["Pd", "1b", 0.0148, 0.5, 0.2805], ["Pd", "1b", 0.2215, 0.5, 0.7827]], "relaxed_in": "r²SCAN", "starting_structure": "a calculated one from the Open Quantum Materials Database"}, "ground_state": {"method": "r²SCAN", "program": "our DFT code", "energy_above_hull_meV_per_atom": 11, "magnetic_order": "none"}, "notes_on_the_results": {"notes": ["Within 1.5 eV of the Fermi level the density of states, per eV and atom and averaged over about 0.1 eV, is highest (2.68) at the lower end of that range. Within 1.5 eV of the Fermi level it is lowest (0.26) at −1.00 eV."]}, "run_times": {"this_property": ["Our DFT code, r²SCAN single point with density of states (8 atoms, 280 k-points, 1,800-point k-mesh for the density of states): 74 s on 16 vCPUs (AMD EPYC)."]}}